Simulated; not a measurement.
{"series": "added S (1/2 for each (1×1) cell), on bare B2 (110) faces of the class: metal", "what_changes": "the material, and with it the slab's cell and thickness", "about": "These values are gathered from the members' own records, and the series may have further members that aren't given here. A pair of members is compared in the methods that have both. The methods disagree on it if two put it in opposite orders, each by more than any stated margin, and it's otherwise too close to tell if one is within that margin. Signs are counted likewise. A percentage is null where the mean size is within the margin. Agreement between methods doesn't show that they're right.", "quantities": [{"quantity": "the mean energy of 1/2 S₂(g) → S(surface), in eV", "methods_and_checks": ["r²SCAN+rVV10, on the lowest structures that a search on learned potentials and DFT's relaxations found. A mean or a change counts from the starting surface. RPBE and rev-vdW-DF2 are single points on the r²SCAN+rVV10 structures and lattice, and of those only rev-vdW-DF2 has dispersion. The cell keeps the untreated lattice, so a modified layer can be strained. Energies have no zero-point, thermal or spin–orbit terms, and none is a barrier. Against measurements, r²SCAN+rVV10 overbound atoms on metals by a mean 12% of their bonds (28% for halogens), where RPBE erred by 5%, and its shifts of levels were off by 38%. Both missed our marks."], "members": [{"member": "bare NiAl(110), at 4.3 per nm²", "note": "The added atoms lie on the surface, and break none of its back bonds.", "r²SCAN+rVV10": -2.62, "RPBE": -1.95, "rev-vdW-DF2": -2.41}, {"member": "bare RuAl(110), at 4.0 per nm²", "note": "The added atoms lie on the surface, and break none of its back bonds. Its own record lists a doubt.", "r²SCAN+rVV10": -3.19, "RPBE": -2.5, "rev-vdW-DF2": -3.0}], "agreement": {"margin": 0.03, "all methods": {"on_each_member's_sign": {"agree": 2, "disagree": 0}, "on_each_pair's_order": {"agree": 1, "disagree": 0}}, "RPBE against r²SCAN+rVV10": {"on_each_member's_sign": {"agree": 2, "disagree": 0}, "on_each_pair's_order": {"agree": 1, "disagree": 0}, "mean_difference": 0.68, "mean_absolute_difference_as_percent_of_the_mean_size": 23.4, "mean_absolute_difference_in_changes_between_members_as_percent_of_their_mean_size": 3.5}, "rev-vdW-DF2 against r²SCAN+rVV10": {"on_each_member's_sign": {"agree": 2, "disagree": 0}, "on_each_pair's_order": {"agree": 1, "disagree": 0}, "mean_difference": 0.2, "mean_absolute_difference_as_percent_of_the_mean_size": 6.9, "mean_absolute_difference_in_changes_between_members_as_percent_of_their_mean_size": 3.5}}}, {"quantity": "the change of the work function, in eV", "methods_and_checks": ["r²SCAN+rVV10, on the lowest structures that a search on learned potentials and DFT's relaxations found. A mean or a change counts from the starting surface. RPBE and rev-vdW-DF2 are single points on the r²SCAN+rVV10 structures and lattice, and of those only rev-vdW-DF2 has dispersion. The cell keeps the untreated lattice, so a modified layer can be strained. Energies have no zero-point, thermal or spin–orbit terms, and none is a barrier. Against measurements, r²SCAN+rVV10 overbound atoms on metals by a mean 12% of their bonds (28% for halogens), where RPBE erred by 5%, and its shifts of levels were off by 38%. Both missed our marks."], "members": [{"member": "bare NiAl(110), at 4.3 per nm²", "r²SCAN+rVV10": 0.25, "RPBE": 0.27, "rev-vdW-DF2": 0.27}, {"member": "bare RuAl(110), at 4.0 per nm²", "note": "Its own record lists a doubt.", "r²SCAN+rVV10": 0.39, "RPBE": 0.39, "rev-vdW-DF2": 0.31}], "agreement": {"margin": 0.03, "all methods": {"on_each_member's_sign": {"agree": 2, "disagree": 0}, "on_each_pair's_order": {"agree": 1, "disagree": 0}}, "RPBE against r²SCAN+rVV10": {"on_each_member's_sign": {"agree": 2, "disagree": 0}, "on_each_pair's_order": {"agree": 1, "disagree": 0}, "mean_difference": 0.01, "mean_absolute_difference_as_percent_of_the_mean_size": 3.1, "mean_absolute_difference_in_changes_between_members_as_percent_of_their_mean_size": 14.3}, "rev-vdW-DF2 against r²SCAN+rVV10": {"on_each_member's_sign": {"agree": 2, "disagree": 0}, "on_each_pair's_order": {"agree": 1, "disagree": 0}, "mean_difference": -0.03, "mean_absolute_difference_as_percent_of_the_mean_size": 15.6, "mean_absolute_difference_in_changes_between_members_as_percent_of_their_mean_size": 71.4}}}]}